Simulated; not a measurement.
{"formula": "Tl2HgSnI4", "space_group": "C2/m", "property": "refractive index and optical absorption", "method": {"name": "r²SCAN+rVV10 by independent particles, moved to HSE06's gap, without excitons, local fields, phonons or spin–orbit coupling", "program": "dft", "known_error": "In our tests on 54 crystals with direct gaps over 1.2 eV, it missed the refractive index measured below the gap by 3% on average, while Abbe numbers were about a quarter too high, and absorption near the edge was often only half the measured."}, "notes": ["If p, d or f levels of Tl, Hg and I form a band edge, spin–orbit coupling mixes them, which can brighten a weak or forbidden transition, though not one that parity forbids, and can shrink the spread between polarisations.", "The onsets share the error of HSE06's gap. In our tests on ten halides of Tl or Pb, HSE06 without spin–orbit coupling missed the measured gap by 0.3 eV on average, either way.", "If this is a halide perovskite, its gap with the coupling is far too narrow: in our tests by 0.5 eV with germanium, and in static cubic cells by 1.1 to 2.1 with tin and 1.5 with lead.", "Coordinates of k are in the reciprocal axes of the conventional cell.", "The remaining notes are on the crystal's structure and ground state.", "Without spin–orbit coupling, the gap in r²SCAN+rVV10 of a halide of Tl or Pb is typically about 10% too narrow.", "With spin–orbit coupling a gap in r²SCAN+rVV10 is usually too narrow, so it needn't be nearer the real one than the gap without."], "caution": "Some of these results are doubtful; see the notes after them.", "values": {"refractive_index_at_long_wavelengths": 2.7, "electronic_permittivity": 7.3, "refractive_index_at_589_nm": 3.08, "refractive_index_at_589_nm_by_polarisation": {"at 8° from a": 3.0, "nearly perpendicular to the ab plane": 3.07, "along b": 3.18}, "birefringence_at_long_wavelengths": 0.114, "birefringence_at_589_nm": 0.176, "abbe_number": null, "onset_of_direct_absorption_at_1_per_μm_eV": 2.15, "onset_above_band_gap_eV": 0.33, "onset_of_direct_absorption_at_10_per_μm_eV": 2.87, "direct_absorption_at_589_nm_per_μm": 0.92, "efficiency_of_an_ideal_solar_cell_0.5_μm_thick_by_direct_absorption_percent": 17.6}, "structure": {"cell": {"a": 13.946, "b": 4.701, "c": 9.936, "beta": 112.06}, "sites": [["Tl", "4i", 0.3189, 0, 0.8047], ["Hg", "2a", 0, 0, 0], ["Sn", "2d", 0, 0.5, 0.5], ["I", "4i", 0.1263, 0, 0.4296], ["I", "4i", 0.3492, 0, 0.1734]], "relaxed_in": "r²SCAN+rVV10", "starting_structure": "a calculated one from the Alexandria database"}, "ground_state": {"method": "r²SCAN+rVV10", "program": "dft", "energy_above_hull_meV_per_atom": 31, "magnetic_order": "none"}, "notes_on_the_results": {"notes": ["Every transition is moved up by 0.30 eV, which makes the least direct gap 1.93 eV, as in HSE06. The band gap in HSE06 is 1.82 eV, and without phonons nothing is absorbed between the two.", "The transition across r²SCAN+rVV10's least direct gap, at the zone-boundary point k = (0.5, 0.5, −0.5), is weak: its Kane energy 2|p|²/m is 0.90 eV, as a mean over polarisations. The first transition at that point whose mean Kane energy is 1 eV or more lies 1.16 eV higher.", "Some polarisation reaches 1 per μm at 1.99 eV, and at 2.45 eV all of them do, a spread of 0.45 eV. The first polarisation lies along b and the last at 40° from a, 90° apart.", "Up to 9 eV, the mean ε₂, smoothed by 0.1 eV, has a peak of 14 at 3.9 eV.", "Light of 589 nm lies above the direct gap, so the index there is the real part of a complex one, which we haven't tested and which can change fast with the wavelength. The mean index rises by 0.3719 from 656 to 486 nm, for an Abbe number of 5.6, which doesn't count, since the crystal absorbs at or near those wavelengths.", "Sunlight (AM1.5G) offers 19.2 mA/cm² above the band gap of 1.82 eV, of which a film 500 nm thick on a mirror, with no reflection at its front, absorbs 12.7 by direct transitions. With only the radiative loss of a perfect absorber with that gap, a film's efficiency would be 17.6%.", "Spin–orbit coupling, which is left out, narrows the least direct gap by 0.21 eV, and may move the onsets by as much. The absorption at 589 nm could then be much stronger."]}, "run_times": {"this_property": ["HSE06 single point with band energies (8 atoms, 36 k-points, bands at 4 k-points): 42 s on 16 vCPUs (Intel Xeon).", "r²SCAN+rVV10 single point with independent-particle optics (8 atoms, 60 k-points, 116 bands, k·p interpolation between the k-points): 1.8 min on 4 vCPUs (Intel Xeon).", "r²SCAN+rVV10 single point with independent-particle optics (8 atoms, 60 k-points, 1 k-point for the optics, 18 empty bands): 64 s on 4 vCPUs (Intel Xeon).", "Together these used 23 vCPU-minutes."]}}